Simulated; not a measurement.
{"formula": "Rb", "space_group": "I4_1/amd", "property": "electric field gradients and quadrupole couplings", "method": {"name": "r²SCAN", "program": "dft", "known_error": "In our tests on 74 crystals, 83 quadrupole couplings of various elements lay typically 10% from the measured ones, and within 25% four times in five, though small ones can be far off."}, "notes": ["The gradients are for atoms at rest. Vzz is the tensor's principal value of largest size. A coupling is the size of eQVzz/h, for the isotope's tabulated quadrupole moment Q (Stone, IAEA, INDC(NDS)-0833, 2021)."], "caution": "The crystal's structure or ground state is in some doubt; see the notes after the results.", "structure": {"origin_choice": 2, "cell": {"a": 4.732, "c": 17.42}, "sites": [["Rb", "4a", 0, 0.75, 0.125]], "relaxed_in": "r²SCAN", "starting_structure": "a calculated one from the Materials Project"}, "values": {"sites": {"Rb": {"Vzz_1e21_V_per_m2": -0.31, "asymmetry": 0.0, "Vzz_axis": "along c", "isotope": "87Rb", "quadrupole_coupling_size_MHz": 0.988, "highest_NQR_line_MHz": 0.494}}}, "ground_state": {"method": "r²SCAN", "program": "dft", "energy_above_hull_meV_per_atom": 61, "magnetic_order": "none"}, "notes_on_the_results": {"notes": ["The remaining notes are on the crystal's structure and ground state.", "Another structure of this formula, a measured one (COD 9012877) in space group Im-3m, lies 61 meV per atom below the crystal."]}, "run_times": {"this_property": ["r²SCAN single point with electric field gradients (2 atoms, 6,561 k-points): 7 s on 16 vCPUs (AMD EPYC).", "r²SCAN single point with electric field gradients (2 atoms, 2,304 k-points): 14 s on 4 vCPUs (AMD EPYC).", "Together these used 2.8 vCPU-minutes."]}}